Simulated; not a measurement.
{"formula": "Ca2B2O5", "space_group": "P2_12_12_1", "property": "shifts of the vibrations at Γ with pressure", "method": {"name": "harmonic modes at Γ, from force constants by perturbation theory in r²SCAN, in cells with 2% less and more volume, with the shape and atoms relaxed", "program": "The DFT code, with our own scripts for the modes and their slopes", "known_error": "In our tests on 14 insulators without moments, half of 62 measured slopes, all under 10 cm⁻¹ per GPa, were met within 0.4, and nine in ten within 1.1."}, "notes": ["A Grüneisen parameter is −d ln ν/d ln V, and a slope is that times the frequency over the bulk modulus, both at zero pressure and 0 K.", "In our tests, two codes' Grüneisen parameters differed by up to 0.15 for lines above 170 cm⁻¹, and mostly by up to 0.4 for those from 90 to 150, and none under 90 was compared. For a line near 90 cm⁻¹ that pressure softens fast, they were −5.9 and −4.4.", "Polar modes are taken at their transverse frequencies.", "The remaining notes are on the crystal's structure and ground state.", "The gap in r²SCAN is typically 20 to 30% too narrow, by our tests."], "values": {"highest_mode_slope_cm-1_per_GPa": 6.9, "highest_mode_gruneisen_parameter": 0.42, "least_gruneisen_parameter_of_modes_from_50_cm-1": -0.9, "modes": [{"frequency_cm-1": 52, "symmetry": "B1", "allowed_in": "Raman and infrared", "gruneisen_parameter": -0.9, "slope_cm-1_per_GPa": -0.5, "kinetic_energy_and_motion": "O 47%, Ca 44%"}, {"frequency_cm-1": 60, "symmetry": "A", "allowed_in": "Raman", "gruneisen_parameter": -0.3, "slope_cm-1_per_GPa": -0.2, "kinetic_energy_and_motion": "Ca 51%, O 41%"}, {"frequency_cm-1": 70, "symmetry": "A", "allowed_in": "Raman", "gruneisen_parameter": 0.0, "slope_cm-1_per_GPa": 0.0, "kinetic_energy_and_motion": "O 46%, Ca 44%"}, {"frequency_cm-1": 73, "symmetry": "B1", "allowed_in": "Raman and infrared", "gruneisen_parameter": 0.0, "slope_cm-1_per_GPa": 0.0, "kinetic_energy_and_motion": "O 47%, Ca 40%; shifts B₂O₅ groups"}, {"frequency_cm-1": 92, "symmetry": "B3", "allowed_in": "Raman and infrared", "gruneisen_parameter": 0.0, "slope_cm-1_per_GPa": 0.0, "kinetic_energy_and_motion": "O 52%, Ca 37%"}, {"frequency_cm-1": 108, "symmetry": "B2", "allowed_in": "Raman and infrared", "gruneisen_parameter": -0.7, "slope_cm-1_per_GPa": -0.9, "kinetic_energy_and_motion": "O 50%, Ca 47%"}, {"frequency_cm-1": 109, "symmetry": "B3", "allowed_in": "Raman and infrared", "gruneisen_parameter": -0.2, "slope_cm-1_per_GPa": -0.2, "kinetic_energy_and_motion": "Ca 59%, O 39%"}, {"frequency_cm-1": 115, "symmetry": "B2", "allowed_in": "Raman and infrared", "gruneisen_parameter": 0.9, "slope_cm-1_per_GPa": 1.2, "kinetic_energy_and_motion": "Ca 53%, O 39%"}, {"frequency_cm-1": 128, "symmetry": "A", "allowed_in": "Raman", "gruneisen_parameter": -0.7, "slope_cm-1_per_GPa": -1.0, "kinetic_energy_and_motion": "Ca 61%, O 36%"}, {"frequency_cm-1": 136, "symmetry": "B3", "allowed_in": "Raman and infrared", "gruneisen_parameter": 0.8, "slope_cm-1_per_GPa": 1.3, "kinetic_energy_and_motion": "O 53%, Ca 34%"}, {"frequency_cm-1": 143, "symmetry": "B2", "allowed_in": "Raman and infrared", "gruneisen_parameter": -0.3, "slope_cm-1_per_GPa": -0.5, "kinetic_energy_and_motion": "Ca 67%, O 28%"}, {"frequency_cm-1": 143, "symmetry": "B1", "allowed_in": "Raman and infrared", "gruneisen_parameter": 0.0, "slope_cm-1_per_GPa": 0.0, "kinetic_energy_and_motion": "Ca 62%, O 35%"}, {"frequency_cm-1": 149, "symmetry": "B2", "allowed_in": "Raman and infrared", "gruneisen_parameter": 0.7, "slope_cm-1_per_GPa": 1.2, "kinetic_energy_and_motion": "O 74%"}, {"frequency_cm-1": 152, "symmetry": "A", "allowed_in": "Raman", "gruneisen_parameter": 1.9, "slope_cm-1_per_GPa": 3.2, "kinetic_energy_and_motion": "Ca 52%, O 43%"}, {"frequency_cm-1": 158, "symmetry": "A", "allowed_in": "Raman", "gruneisen_parameter": 0.6, "slope_cm-1_per_GPa": 1.1, "kinetic_energy_and_motion": "O 71%, Ca 22%"}, {"frequency_cm-1": 160, "symmetry": "B1", "allowed_in": "Raman and infrared", "gruneisen_parameter": 0.4, "slope_cm-1_per_GPa": 0.8, "kinetic_energy_and_motion": "O 82%"}, {"frequency_cm-1": 165, "symmetry": "B3", "allowed_in": "Raman and infrared", "gruneisen_parameter": 1.2, "slope_cm-1_per_GPa": 2.2, "kinetic_energy_and_motion": "O 75%, Ca 19%"}, {"frequency_cm-1": 172, "symmetry": "B2", "allowed_in": "Raman and infrared", "gruneisen_parameter": 1.21, "slope_cm-1_per_GPa": 2.3, "kinetic_energy_and_motion": "Ca 59%, O 36%"}, {"frequency_cm-1": 179, "symmetry": "B3", "allowed_in": "Raman and infrared", "gruneisen_parameter": 0.98, "slope_cm-1_per_GPa": 1.9, "kinetic_energy_and_motion": "O 54%, Ca 39%"}, {"frequency_cm-1": 179, "symmetry": "B1", "allowed_in": "Raman and infrared", "gruneisen_parameter": 0.27, "slope_cm-1_per_GPa": 0.5, "kinetic_energy_and_motion": "O 69%, Ca 23%; turns B₂O₅ groups"}, {"frequency_cm-1": 182, "symmetry": "B2", "allowed_in": "Raman and infrared", "gruneisen_parameter": 1.01, "slope_cm-1_per_GPa": 2.0, "kinetic_energy_and_motion": "Ca 52%, O 41%"}, {"frequency_cm-1": 187, "symmetry": "A", "allowed_in": "Raman", "gruneisen_parameter": 1.31, "slope_cm-1_per_GPa": 2.7, "kinetic_energy_and_motion": "Ca 63%, O 35%"}, {"frequency_cm-1": 206, "symmetry": "A", "allowed_in": "Raman", "gruneisen_parameter": 0.8, "slope_cm-1_per_GPa": 1.8, "kinetic_energy_and_motion": "Ca 51%, O 40%"}, {"frequency_cm-1": 213, "symmetry": "A", "allowed_in": "Raman", "gruneisen_parameter": 1.18, "slope_cm-1_per_GPa": 2.8, "kinetic_energy_and_motion": "O 62%, Ca 27%"}, {"frequency_cm-1": 218, "symmetry": "B3", "allowed_in": "Raman and infrared", "gruneisen_parameter": 0.77, "slope_cm-1_per_GPa": 1.9, "kinetic_energy_and_motion": "O 66%, Ca 26%"}, {"frequency_cm-1": 218, "symmetry": "B1", "allowed_in": "Raman and infrared", "gruneisen_parameter": 1.23, "slope_cm-1_per_GPa": 3.0, "kinetic_energy_and_motion": "Ca 71%, O 26%"}, {"frequency_cm-1": 221, "symmetry": "B3", "allowed_in": "Raman and infrared", "gruneisen_parameter": 1.52, "slope_cm-1_per_GPa": 3.7, "kinetic_energy_and_motion": "Ca 66%, O 29%"}, {"frequency_cm-1": 233, "symmetry": "B2", "allowed_in": "Raman and infrared", "gruneisen_parameter": 2.02, "slope_cm-1_per_GPa": 5.2, "kinetic_energy_and_motion": "O 79%; turns B₂O₅ groups"}, {"frequency_cm-1": 240, "symmetry": "A", "allowed_in": "Raman", "gruneisen_parameter": 1.89, "slope_cm-1_per_GPa": 5.0, "kinetic_energy_and_motion": "O 83%; turns B₂O₅ groups"}, {"frequency_cm-1": 241, "symmetry": "B2", "allowed_in": "Raman and infrared", "gruneisen_parameter": 1.05, "slope_cm-1_per_GPa": 2.8, "kinetic_energy_and_motion": "Ca 62%, O 36%"}, {"frequency_cm-1": 245, "symmetry": "B1", "allowed_in": "Raman and infrared", "gruneisen_parameter": 2.25, "slope_cm-1_per_GPa": 6.1, "kinetic_energy_and_motion": "O 61%, Ca 31%"}, {"frequency_cm-1": 254, "symmetry": "B1", "allowed_in": "Raman and infrared", "gruneisen_parameter": 1.71, "slope_cm-1_per_GPa": 4.8, "kinetic_energy_and_motion": "O 71%, Ca 25%"}, {"frequency_cm-1": 254, "symmetry": "B2", "allowed_in": "Raman and infrared", "gruneisen_parameter": 1.5, "slope_cm-1_per_GPa": 4.2, "kinetic_energy_and_motion": "O 92%; turns B₂O₅ groups"}, {"frequency_cm-1": 258, "symmetry": "B3", "allowed_in": "Raman and infrared", "gruneisen_parameter": 1.93, "slope_cm-1_per_GPa": 5.5, "kinetic_energy_and_motion": "O 79%, Ca 17%; bends B₂O₅ groups"}, {"frequency_cm-1": 261, "symmetry": "B1", "allowed_in": "Raman and infrared", "gruneisen_parameter": 1.69, "slope_cm-1_per_GPa": 4.9, "kinetic_energy_and_motion": "O 56%, Ca 43%"}, {"frequency_cm-1": 266, "symmetry": "A", "allowed_in": "Raman", "gruneisen_parameter": 1.71, "slope_cm-1_per_GPa": 5.0, "kinetic_energy_and_motion": "Ca 49%, O 47%"}, {"frequency_cm-1": 266, "symmetry": "B3", "allowed_in": "Raman and infrared", "gruneisen_parameter": 1.83, "slope_cm-1_per_GPa": 5.4, "kinetic_energy_and_motion": "Ca 48%, O 47%"}, {"frequency_cm-1": 276, "symmetry": "A", "allowed_in": "Raman", "gruneisen_parameter": 1.66, "slope_cm-1_per_GPa": 5.1, "kinetic_energy_and_motion": "O 70%, B 18%; shifts B₂O₅ groups"}, {"frequency_cm-1": 279, "symmetry": "B1", "allowed_in": "Raman and infrared", "gruneisen_parameter": 2.12, "slope_cm-1_per_GPa": 6.5, "kinetic_energy_and_motion": "O 52%, Ca 45%"}, {"frequency_cm-1": 280, "symmetry": "B2", "allowed_in": "Raman and infrared", "gruneisen_parameter": 1.85, "slope_cm-1_per_GPa": 5.8, "kinetic_energy_and_motion": "Ca 49%, O 45%"}, {"frequency_cm-1": 287, "symmetry": "B3", "allowed_in": "Raman and infrared", "gruneisen_parameter": 2.2, "slope_cm-1_per_GPa": 7.0, "kinetic_energy_and_motion": "Ca 57%, O 39%"}, {"frequency_cm-1": 290, "symmetry": "B1", "allowed_in": "Raman and infrared", "gruneisen_parameter": 1.94, "slope_cm-1_per_GPa": 6.2, "kinetic_energy_and_motion": "Ca 50%, O 46%"}, {"frequency_cm-1": 291, "symmetry": "A", "allowed_in": "Raman", "gruneisen_parameter": 2.06, "slope_cm-1_per_GPa": 6.7, "kinetic_energy_and_motion": "Ca 56%, O 41%"}, {"frequency_cm-1": 291, "symmetry": "B2", "allowed_in": "Raman and infrared", "gruneisen_parameter": 2.29, "slope_cm-1_per_GPa": 7.4, "kinetic_energy_and_motion": "O 63%, Ca 26%"}, {"frequency_cm-1": 294, "symmetry": "B3", "allowed_in": "Raman and infrared", "gruneisen_parameter": 1.91, "slope_cm-1_per_GPa": 6.2, "kinetic_energy_and_motion": "O 57%, Ca 39%"}, {"frequency_cm-1": 297, "symmetry": "B1", "allowed_in": "Raman and infrared", "gruneisen_parameter": 1.55, "slope_cm-1_per_GPa": 5.1, "kinetic_energy_and_motion": "O 57%, Ca 35%"}, {"frequency_cm-1": 297, "symmetry": "A", "allowed_in": "Raman", "gruneisen_parameter": 1.95, "slope_cm-1_per_GPa": 6.4, "kinetic_energy_and_motion": "O 61%, Ca 31%"}, {"frequency_cm-1": 300, "symmetry": "B3", "allowed_in": "Raman and infrared", "gruneisen_parameter": 2.05, "slope_cm-1_per_GPa": 6.8, "kinetic_energy_and_motion": "O 61%, Ca 34%"}, {"frequency_cm-1": 302, "symmetry": "A", "allowed_in": "Raman", "gruneisen_parameter": 2.0, "slope_cm-1_per_GPa": 6.7, "kinetic_energy_and_motion": "O 63%, Ca 34%"}, {"frequency_cm-1": 304, "symmetry": "B2", "allowed_in": "Raman and infrared", "gruneisen_parameter": 1.99, "slope_cm-1_per_GPa": 6.7, "kinetic_energy_and_motion": "O 64%, Ca 34%"}, {"frequency_cm-1": 312, "symmetry": "B2", "allowed_in": "Raman and infrared", "gruneisen_parameter": 1.81, "slope_cm-1_per_GPa": 6.2, "kinetic_energy_and_motion": "O 74%, Ca 21%; bends B₂O₅ groups"}, {"frequency_cm-1": 318, "symmetry": "B1", "allowed_in": "Raman and infrared", "gruneisen_parameter": 1.82, "slope_cm-1_per_GPa": 6.4, "kinetic_energy_and_motion": "O 64%, Ca 32%"}, {"frequency_cm-1": 331, "symmetry": "A", "allowed_in": "Raman", "gruneisen_parameter": 1.57, "slope_cm-1_per_GPa": 5.8, "kinetic_energy_and_motion": "O 74%, Ca 22%; bends B₂O₅ groups"}, {"frequency_cm-1": 334, "symmetry": "B3", "allowed_in": "Raman and infrared", "gruneisen_parameter": 1.37, "slope_cm-1_per_GPa": 5.1, "kinetic_energy_and_motion": "O 83%, Ca 15%; bends B₂O₅ groups"}, {"frequency_cm-1": 345, "symmetry": "B1", "allowed_in": "Raman and infrared", "gruneisen_parameter": 1.43, "slope_cm-1_per_GPa": 5.5, "kinetic_energy_and_motion": "O 61%, Ca 37%"}, {"frequency_cm-1": 374, "symmetry": "B3", "allowed_in": "Raman and infrared", "gruneisen_parameter": 1.12, "slope_cm-1_per_GPa": 4.7, "kinetic_energy_and_motion": "Ca 56%, O 33%"}, {"frequency_cm-1": 376, "symmetry": "B2", "allowed_in": "Raman and infrared", "gruneisen_parameter": 1.21, "slope_cm-1_per_GPa": 5.1, "kinetic_energy_and_motion": "O 49%, Ca 43%"}, {"frequency_cm-1": 447, "symmetry": "B2", "allowed_in": "Raman and infrared", "gruneisen_parameter": 0.86, "slope_cm-1_per_GPa": 4.2, "kinetic_energy_and_motion": "O 84%; bends B₂O₅ groups"}, {"frequency_cm-1": 451, "symmetry": "A", "allowed_in": "Raman", "gruneisen_parameter": 0.78, "slope_cm-1_per_GPa": 3.9, "kinetic_energy_and_motion": "O 88%; bends B₂O₅ groups"}, {"frequency_cm-1": 453, "symmetry": "B1", "allowed_in": "Raman and infrared", "gruneisen_parameter": 0.8, "slope_cm-1_per_GPa": 4.0, "kinetic_energy_and_motion": "O 87%; bends B₂O₅ groups"}, {"frequency_cm-1": 457, "symmetry": "B3", "allowed_in": "Raman and infrared", "gruneisen_parameter": 0.73, "slope_cm-1_per_GPa": 3.7, "kinetic_energy_and_motion": "O 89%; bends B₂O₅ groups"}, {"frequency_cm-1": 473, "symmetry": "B2", "allowed_in": "Raman and infrared", "gruneisen_parameter": 0.36, "slope_cm-1_per_GPa": 1.9, "kinetic_energy_and_motion": "O 83%, B 15%; bends B₂O₅ groups"}, {"frequency_cm-1": 478, "symmetry": "A", "allowed_in": "Raman", "gruneisen_parameter": 0.43, "slope_cm-1_per_GPa": 2.3, "kinetic_energy_and_motion": "O 82%; bends B₂O₅ groups"}, {"frequency_cm-1": 485, "symmetry": "B1", "allowed_in": "Raman and infrared", "gruneisen_parameter": 0.41, "slope_cm-1_per_GPa": 2.2, "kinetic_energy_and_motion": "O 80%, B 18%; bends B₂O₅ groups"}, {"frequency_cm-1": 490, "symmetry": "B3", "allowed_in": "Raman and infrared", "gruneisen_parameter": 0.47, "slope_cm-1_per_GPa": 2.5, "kinetic_energy_and_motion": "O 80%, B 16%; bends B₂O₅ groups"}, {"frequency_cm-1": 620, "symmetry": "B1", "allowed_in": "Raman and infrared", "gruneisen_parameter": 0.33, "slope_cm-1_per_GPa": 2.3, "kinetic_energy_and_motion": "O 83%, B 17%; bends B₂O₅ groups"}, {"frequency_cm-1": 622, "symmetry": "B2", "allowed_in": "Raman and infrared", "gruneisen_parameter": 0.33, "slope_cm-1_per_GPa": 2.3, "kinetic_energy_and_motion": "O 83%, B 16%; bends B₂O₅ groups"}, {"frequency_cm-1": 625, "symmetry": "A", "allowed_in": "Raman", "gruneisen_parameter": 0.32, "slope_cm-1_per_GPa": 2.2, "kinetic_energy_and_motion": "O 83%, B 16%; bends B₂O₅ groups"}, {"frequency_cm-1": 632, "symmetry": "B3", "allowed_in": "Raman and infrared", "gruneisen_parameter": 0.35, "slope_cm-1_per_GPa": 2.4, "kinetic_energy_and_motion": "O 83%, B 16%; bends B₂O₅ groups"}, {"frequency_cm-1": 668, "symmetry": "A", "allowed_in": "Raman", "gruneisen_parameter": 0.36, "slope_cm-1_per_GPa": 2.7, "kinetic_energy_and_motion": "O 89%; bends B₂O₅ groups"}, {"frequency_cm-1": 668, "symmetry": "B3", "allowed_in": "Raman and infrared", "gruneisen_parameter": 0.37, "slope_cm-1_per_GPa": 2.7, "kinetic_energy_and_motion": "O 89%; bends B₂O₅ groups"}, {"frequency_cm-1": 672, "symmetry": "B1", "allowed_in": "Raman and infrared", "gruneisen_parameter": 0.37, "slope_cm-1_per_GPa": 2.7, "kinetic_energy_and_motion": "O 86%; bends B₂O₅ groups"}, {"frequency_cm-1": 673, "symmetry": "B2", "allowed_in": "Raman and infrared", "gruneisen_parameter": 0.36, "slope_cm-1_per_GPa": 2.7, "kinetic_energy_and_motion": "O 88%; bends B₂O₅ groups"}, {"frequency_cm-1": 720, "symmetry": "B1", "allowed_in": "Raman and infrared", "gruneisen_parameter": -0.15, "slope_cm-1_per_GPa": -1.2, "kinetic_energy_and_motion": "B 75%, O 25%; bends B₂O₅ groups"}, {"frequency_cm-1": 721, "symmetry": "A", "allowed_in": "Raman", "gruneisen_parameter": -0.15, "slope_cm-1_per_GPa": -1.2, "kinetic_energy_and_motion": "B 75%, O 25%; bends B₂O₅ groups"}, {"frequency_cm-1": 721, "symmetry": "B2", "allowed_in": "Raman and infrared", "gruneisen_parameter": -0.15, "slope_cm-1_per_GPa": -1.2, "kinetic_energy_and_motion": "B 75%, O 25%; bends B₂O₅ groups"}, {"frequency_cm-1": 721, "symmetry": "B3", "allowed_in": "Raman and infrared", "gruneisen_parameter": -0.15, "slope_cm-1_per_GPa": -1.2, "kinetic_energy_and_motion": "B 75%, O 25%; bends B₂O₅ groups"}, {"frequency_cm-1": 728, "symmetry": "A", "allowed_in": "Raman", "gruneisen_parameter": -0.06, "slope_cm-1_per_GPa": -0.5, "kinetic_energy_and_motion": "B 82%, O 17%; bends B₂O₅ groups"}, {"frequency_cm-1": 729, "symmetry": "B2", "allowed_in": "Raman and infrared", "gruneisen_parameter": -0.05, "slope_cm-1_per_GPa": -0.4, "kinetic_energy_and_motion": "B 82%, O 18%; bends B₂O₅ groups"}, {"frequency_cm-1": 729, "symmetry": "B1", "allowed_in": "Raman and infrared", "gruneisen_parameter": -0.05, "slope_cm-1_per_GPa": -0.4, "kinetic_energy_and_motion": "B 82%, O 18%; bends B₂O₅ groups"}, {"frequency_cm-1": 730, "symmetry": "B3", "allowed_in": "Raman and infrared", "gruneisen_parameter": -0.04, "slope_cm-1_per_GPa": -0.3, "kinetic_energy_and_motion": "B 80%, O 19%; bends B₂O₅ groups"}, {"frequency_cm-1": 824, "symmetry": "A", "allowed_in": "Raman", "gruneisen_parameter": 0.52, "slope_cm-1_per_GPa": 4.7, "kinetic_energy_and_motion": "O 85%, B 15%; stretches B–O symmetrically"}, {"frequency_cm-1": 825, "symmetry": "B2", "allowed_in": "Raman and infrared", "gruneisen_parameter": 0.52, "slope_cm-1_per_GPa": 4.8, "kinetic_energy_and_motion": "O 84%, B 16%; stretches B–O symmetrically"}, {"frequency_cm-1": 827, "symmetry": "B3", "allowed_in": "Raman and infrared", "gruneisen_parameter": 0.53, "slope_cm-1_per_GPa": 4.8, "kinetic_energy_and_motion": "O 84%, B 15%; stretches B–O symmetrically"}, {"frequency_cm-1": 828, "symmetry": "B1", "allowed_in": "Raman and infrared", "gruneisen_parameter": 0.53, "slope_cm-1_per_GPa": 4.9, "kinetic_energy_and_motion": "O 83%, B 16%; stretches B–O symmetrically"}, {"frequency_cm-1": 1007, "symmetry": "A", "allowed_in": "Raman", "gruneisen_parameter": 0.36, "slope_cm-1_per_GPa": 4.0, "kinetic_energy_and_motion": "O 97%; stretches B–O"}, {"frequency_cm-1": 1007, "symmetry": "B2", "allowed_in": "Raman and infrared", "gruneisen_parameter": 0.35, "slope_cm-1_per_GPa": 3.9, "kinetic_energy_and_motion": "O 97%; stretches B–O"}, {"frequency_cm-1": 1008, "symmetry": "B1", "allowed_in": "Raman and infrared", "gruneisen_parameter": 0.35, "slope_cm-1_per_GPa": 3.9, "kinetic_energy_and_motion": "O 97%; stretches B–O"}, {"frequency_cm-1": 1009, "symmetry": "B3", "allowed_in": "Raman and infrared", "gruneisen_parameter": 0.35, "slope_cm-1_per_GPa": 3.9, "kinetic_energy_and_motion": "O 97%; stretches B–O"}, {"frequency_cm-1": 1161, "symmetry": "B1", "allowed_in": "Raman and infrared", "gruneisen_parameter": 0.56, "slope_cm-1_per_GPa": 7.2, "kinetic_energy_and_motion": "B 60%, O 40%; stretches B–O"}, {"frequency_cm-1": 1173, "symmetry": "A", "allowed_in": "Raman", "gruneisen_parameter": 0.55, "slope_cm-1_per_GPa": 7.2, "kinetic_energy_and_motion": "B 61%, O 39%; stretches B–O"}, {"frequency_cm-1": 1178, "symmetry": "B3", "allowed_in": "Raman and infrared", "gruneisen_parameter": 0.55, "slope_cm-1_per_GPa": 7.2, "kinetic_energy_and_motion": "B 61%, O 38%; stretches B–O"}, {"frequency_cm-1": 1180, "symmetry": "B2", "allowed_in": "Raman and infrared", "gruneisen_parameter": 0.55, "slope_cm-1_per_GPa": 7.2, "kinetic_energy_and_motion": "B 62%, O 38%; stretches B–O"}, {"frequency_cm-1": 1285, "symmetry": "B2", "allowed_in": "Raman and infrared", "gruneisen_parameter": 0.44, "slope_cm-1_per_GPa": 6.3, "kinetic_energy_and_motion": "B 69%, O 31%; stretches B–O symmetrically"}, {"frequency_cm-1": 1287, "symmetry": "B1", "allowed_in": "Raman and infrared", "gruneisen_parameter": 0.44, "slope_cm-1_per_GPa": 6.2, "kinetic_energy_and_motion": "B 69%, O 31%; stretches B–O symmetrically"}, {"frequency_cm-1": 1290, "symmetry": "A", "allowed_in": "Raman", "gruneisen_parameter": 0.46, "slope_cm-1_per_GPa": 6.5, "kinetic_energy_and_motion": "B 70%, O 30%; stretches B–O symmetrically"}, {"frequency_cm-1": 1291, "symmetry": "B3", "allowed_in": "Raman and infrared", "gruneisen_parameter": 0.46, "slope_cm-1_per_GPa": 6.5, "kinetic_energy_and_motion": "B 70%, O 30%; stretches B–O symmetrically"}, {"frequency_cm-1": 1347, "symmetry": "A", "allowed_in": "Raman", "gruneisen_parameter": 0.37, "slope_cm-1_per_GPa": 5.6, "kinetic_energy_and_motion": "B 74%, O 26%; stretches B–O antisymmetrically"}, {"frequency_cm-1": 1360, "symmetry": "B1", "allowed_in": "Raman and infrared", "gruneisen_parameter": 0.43, "slope_cm-1_per_GPa": 6.5, "kinetic_energy_and_motion": "B 76%, O 24%; stretches B–O antisymmetrically"}, {"frequency_cm-1": 1369, "symmetry": "B2", "allowed_in": "Raman and infrared", "gruneisen_parameter": 0.37, "slope_cm-1_per_GPa": 5.6, "kinetic_energy_and_motion": "B 74%, O 26%; stretches B–O antisymmetrically"}, {"frequency_cm-1": 1380, "symmetry": "B3", "allowed_in": "Raman and infrared", "gruneisen_parameter": 0.38, "slope_cm-1_per_GPa": 5.7, "kinetic_energy_and_motion": "B 72%, O 28%; stretches B–O antisymmetrically"}, {"frequency_cm-1": 1413, "symmetry": "B1", "allowed_in": "Raman and infrared", "gruneisen_parameter": 0.36, "slope_cm-1_per_GPa": 5.7, "kinetic_energy_and_motion": "B 71%, O 29%; stretches B–O antisymmetrically"}, {"frequency_cm-1": 1432, "symmetry": "A", "allowed_in": "Raman", "gruneisen_parameter": 0.4, "slope_cm-1_per_GPa": 6.4, "kinetic_energy_and_motion": "B 73%, O 27%; stretches B–O antisymmetrically"}, {"frequency_cm-1": 1448, "symmetry": "B3", "allowed_in": "Raman and infrared", "gruneisen_parameter": 0.39, "slope_cm-1_per_GPa": 6.2, "kinetic_energy_and_motion": "B 73%, O 27%; stretches B–O antisymmetrically"}, {"frequency_cm-1": 1471, "symmetry": "B2", "allowed_in": "Raman and infrared", "gruneisen_parameter": 0.42, "slope_cm-1_per_GPa": 6.9, "kinetic_energy_and_motion": "B 70%, O 29%; stretches B–O antisymmetrically"}], "bulk_modulus_GPa": 90, "percent_change_of_axes_for_1_percent_of_volume": {"a": 0.51, "b": 0.23, "c": 0.26}}, "structure": {"cell": {"a": 3.545, "b": 6.342, "c": 19.217}, "sites": [["Ca", "4a", 0.2045, 0.1988, 0.2893], ["Ca", "4a", 0.2027, 0.058, 0.5619], ["B", "4a", 0.1439, 0.4984, 0.5825], ["B", "4a", 0.1845, 0.2841, 0.8437], ["O", "4a", 0.0019, 0.2019, 0.9039], ["O", "4a", 0.1879, 0.5154, 0.3523], ["O", "4a", 0.2007, 0.4422, 0.5153], ["O", "4a", 0.2072, 0.3596, 0.635], ["O", "4a", 0.2094, 0.1745, 0.7832]], "relaxed_in": "r²SCAN", "starting_structure": "a measured one from the Crystallography Open Database"}, "ground_state": {"method": "r²SCAN", "program": "dft", "energy_above_hull_meV_per_atom": 0, "magnetic_order": "none"}, "notes_on_the_results": {"notes": ["A separate calculation of its harmonic spectrum, by frozen waves, found no imaginary mode at its own wavevectors."]}, "run_times": {"this_property": ["r²SCAN relaxation in a fixed cell, 6 runs (36 atoms, 90 k-points): from 32 s (4 steps) to 63 s (5 steps) on 16 vCPUs (AMD EPYC), summing to 4.7 min.", "r²SCAN DFPT Γ-point phonons with their ground state, 3 runs (36 atoms, 24 k-points): 62 to 84 s each on 16 vCPUs (AMD EPYC), summing to 3.8 min.", "Together these used 2.2 vCPU-hours."]}}